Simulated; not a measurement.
{"formula": "Zr2Ni2Sn", "space_group": "Cmmm", "property": "electric field gradients and quadrupole couplings", "method": {"name": "r²SCAN", "program": "our DFT code", "known_error": "In our tests on 74 crystals, 83 quadrupole couplings of various elements lay typically 10% from the measured ones, and within 25% four times in five, though small ones can be far off."}, "notes": ["The gradients are for atoms at rest. Vzz is the tensor's principal value of largest size. A coupling is the size of eQVzz/h, for the isotope's tabulated quadrupole moment Q (Stone, IAEA, INDC(NDS)-0833, 2021).", "Spin–orbit coupling is left out, which can move the gradients at and beside Sn. In our tests it moved some heavy elements' by next to nothing, and Bi's in Bi₂Se₃ by over half.", "The gradient at Ni is less sure than the known error says. In our repeats of gradients over 0.3 × 10²¹ V/m² that passed our other checks, our DFT code's and VASP's sizes differed by over a quarter at 17 of 48 sites of Ni and 12 of 44 of Ir, against 4% of all others."], "caution": "Some of these results are doubtful; see the notes after them.", "values": {"sites": {"Zr": {"Vzz_1e21_V_per_m2": -3.4, "asymmetry": 0.21, "isotope": "91Zr", "quadrupole_coupling_size_MHz": 14.5, "highest_NQR_line_MHz": 4.3}, "Ni": {"Vzz_1e21_V_per_m2": 7.34, "asymmetry": 0.33, "Vzz_axis": "along c", "isotope": "61Ni", "quadrupole_coupling_size_MHz": 28.8, "highest_NQR_line_MHz": 14.6}, "Sn": {"Vzz_1e21_V_per_m2": -15.2, "asymmetry": 0.92}}}, "structure": {"cell": {"a": 4.019, "b": 13.147, "c": 3.32}, "sites": [["Zr", "4i", 0, 0.1418, 0], ["Ni", "4j", 0, 0.3034, 0.5], ["Sn", "2c", 0.5, 0, 0.5]], "relaxed_in": "r²SCAN", "starting_structure": "a calculated one from the Alexandria database"}, "ground_state": {"method": "r²SCAN", "program": "our DFT code", "energy_above_hull_meV_per_atom": 70, "magnetic_order": "none"}, "notes_on_the_results": {"notes": ["By Löwdin's projections, Ni's d orbitals hold 8.81 electrons, and dxy + dx²−y² − (dxz + dyz)/2 − dz² is +0.02, with z along the axis of Vzz. These counts move charge from anions to cations, so they compare only between sites with like neighbours, and to about 0.03 electron. A positive imbalance makes Vzz more positive, but uneven p orbitals, which aren't counted, often outweigh it.", "At Zr and Sn, a coarser mesh of k-points may change the gradient by up to a quarter, or by 0.04 × 10²¹ V/m² where it is small.", "Where the asymmetry is near 1, Vzz's sign and axis say little.", "The remaining notes are on the crystal's structure and ground state.", "Another structure of this formula, one from the Materials Project in space group P4_2/mnm, lies 33 meV per atom below the crystal."]}, "run_times": {"this_property": ["Our DFT code, r²SCAN single point with electric field gradients (5 atoms, 4,480 k-points): 30 s on 16 vCPUs (Intel Xeon).", "Our DFT code, r²SCAN single point with electric field gradients (5 atoms, 2,160 k-points): 42 s on 4 vCPUs (Intel Xeon).", "Our DFT code, r²SCAN single point (5 atoms, 960 k-points): 38 s on 4 vCPUs (Intel Xeon).", "Together these used 13 vCPU-minutes."]}}